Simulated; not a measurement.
{"material": "amorphous SiO₂/largely crystalline HfO₂ with an oxide layer of Ge", "family": "dipole layers between amorphous silica and largely crystalline hafnia", "design": {"dopant": "Ge", "codopant": null, "share": 50}, "added_cations_1e14_per_cm2": {"Ge": 7.26}, "method": "Learned potentials made this structure. NEP89 quenched the two films, and PET-MAD relaxed them, and then, with every mass set to 25 u, melted the middle of the stack at 5000 K, held it at 3200 K for 4.5 ps, cooled it to 1400 K in 9 ps and then to 100 K, and relaxed it. r²SCAN at 500 eV (PAW, Γ point, dipole correction) then relaxed it for up to 12 steps, towards 0.12 eV/Å. Atoms tagged 0 stayed where the potentials put them, and those tagged 2 moved as one body. The undoped stacks' and crystalline oxides' values were calculated beforehand in the DFT code, with the same PAW files. A threshold shift is the vacuum step of a blank, which is the same stack with a layer of HfO₂, less this stack's.", "check_against_measurements": "This method missed its check: for six elements, differences between mean shifts were 0.32 V off, where 0.25 was allowed and predicting no change gives 0.44. That supports a large change's direction, and not its size. The other quantities are unchecked. No measured shift was compared for Ge.", "limits": "There is no silicon channel, gate metal or fixed charge, and the layer was put at the interface by hand. The potentials have no explicit long-range electrostatics. PET-MAD's energies favour large dipoles more than r²SCAN's do, so it probably exaggerates differences between layers. The slab's free faces can set its gap. The melt's height is fixed by an assumed volume for each oxide, which the added thickness mostly repeats.", "note": "This is one small glass. Its step scatters from glass to glass by 0.6 to 1.2 V, depending on the layer, so only the mean of many is a prediction. A state's shares are as the DFT code divides it among the atoms, and another division would give other shares.", "zero_of_the_shifts": "The blank only adds HfO₂ to HfO₂, which should shift nothing, yet its vacuum step lies 0.26 ± 0.05 V from that of the stack with no layer, for an unknown cause. So the zero of these shifts is unsure by about that much, and those from the blank were mostly more negative than the measured ones.", "threshold_shift_of_all_cells_V": {"mean": 0.011, "standard_error": 0.078, "cells": 122, "mean_from_the_stack_with_no_layer": 0.277}, "r2SCAN": {"vacuum_step_hafnia_less_silica_eV": -1.316, "slab_gap_eV": 3.858, "highest_filled_state_shares": {"O": 0.94, "Si": 0.0, "Hf": 0.06, "Ge": 0.0}, "lowest_empty_state_shares": {"O": 0.5, "Si": 0.02, "Hf": 0.32, "Ge": 0.16}, "threshold_shift_V": -0.311, "largest_force_left_eV_per_angstrom": 0.065, "dopants": {"Ge": {"effective_coordination_number": 4.19, "oxygen_bond_angstrom": 1.779, "share_of_its_oxygens_on_Si": 0.45, "share_of_its_oxygens_on_Hf": 0.48}}, "Si_O_Si_bridges": 40, "oxygens_on_one_Si": 16, "O_O_bonds": 0}, "structure_from_the_learned_potentials": {"cell_angstrom": [10.5, 10.5, 29.0], "elements": "O O O Si O Si Si Si O O O O O O Si O Si Si O O O O O O Si O Si O O Si Si Si O Si O O O Si Si O O O O O O O O Si O O O Si O Si O O O O O O Si O Si O Si O Si O Si O Si O O O O O O O Hf O O O O O O Hf Hf Hf O Hf O Hf O O Hf O O O O O O O O O O Hf O O Hf O O O O Hf O Hf Hf O O O O Hf O Hf O O Hf O O O Hf Hf O O Hf Hf Hf Hf O Hf Hf O O Hf O Ge Ge O Ge O Ge O O O O O O O Ge O O O O O Ge Ge Ge O", "tags": "101000111111111001111000110001010101111100111011101011100000001001110000112112112122122211111222121211211222112211112222212112211111212222212221111111111111111111111111", "positions_angstrom": [[5.466, 7.668, 11.674], [4.009, 0.845, 5.725], [2.551, 1.073, 11.534], [4.506, 9.771, 5.84], [3.148, 3.468, 6.192], [2.521, 4.906, 6.788], [3.415, 5.157, 9.755], [8.308, 3.053, 8.951], [8.224, 7.527, 15.143], [10.185, 5.691, 10.859], [8.234, 1.764, 12.767], [0.321, 0.677, 12.93], [2.096, 4.783, 10.62], [8.481, 9.604, 13.389], [5.815, 3.35, 13.711], [4.399, 2.02, 8.085], [7.486, 9.611, 6.031], [5.157, 2.643, 9.372], [4.7, 10.184, 12.517], [4.979, 1.414, 10.45], [8.824, 4.436, 12.746], [7.993, 0.663, 5.89], [10.472, 0.589, 6.274], [8.596, 8.468, 5.617], [9.147, 8.27, 14.034], [7.666, 6.848, 10.647], [9.773, 7.464, 6.173], [3.448, 8.718, 5.128], [9.188, 4.302, 8.302], [3.965, 0.362, 11.133], [3.411, 1.947, 6.787], [9.213, 6.985, 11.166], [0.634, 7.739, 5.283], [1.418, 1.794, 12.47], [2.069, 1.305, 7.446], [3.619, 9.528, 10.241], [2.836, 8.06, 12.225], [8.052, 3.199, 12.043], [0.799, 4.697, 11.561], [8.581, 3.07, 10.534], [2.666, 6.396, 6.08], [0.243, 10.16, 8.67], [9.679, 8.302, 10.331], [4.518, 3.993, 10.036], [2.234, 2.306, 13.77], [9.349, 5.873, 6.1], [6.352, 9.367, 9.926], [2.909, 8.065, 10.57], [1.573, 8.03, 9.671], [8.902, 1.745, 8.168], [6.673, 3.001, 8.879], [9.834, 4.478, 6.814], [3.667, 6.688, 10.18], [7.99, 6.251, 16.099], [0.655, 3.048, 11.735], [1.863, 9.152, 6.969], [10.144, 7.732, 7.75], [6.03, 9.548, 5.258], [9.42, 3.087, 6.008], [0.948, 4.583, 6.962], [9.185, 1.55, 6.568], [3.348, 5.159, 8.146], [6.322, 7.741, 10.336], [7.209, 9.273, 7.594], [2.166, 7.961, 5.854], [4.843, 4.597, 14.124], [0.153, 8.565, 9.074], [8.497, 6.362, 17.611], [1.078, 0.036, 7.33], [4.611, 9.432, 7.437], [5.838, 8.989, 8.392], [5.655, 7.423, 8.78], [0.346, 0.786, 20.24], [1.638, 9.004, 17.433], [1.63, 4.327, 23.819], [8.974, 5.017, 15.479], [9.73, 9.827, 18.282], [4.069, 0.818, 23.869], [1.468, 9.511, 19.607], [10.014, 3.083, 17.659], [1.665, 2.58, 21.862], [6.594, 10.071, 18.41], [1.629, 0.827, 23.816], [6.882, 7.822, 23.82], [8.277, 3.944, 19.757], [5.507, 4.321, 22.346], [0.258, 4.324, 22.344], [8.175, 6.07, 23.444], [4.774, 2.384, 18.277], [9.962, 2.579, 19.707], [4.2, 10.152, 17.492], [4.559, 6.549, 19.336], [5.4, 7.557, 14.158], [4.072, 4.32, 23.87], [5.506, 0.819, 22.347], [9.32, 0.823, 23.872], [2.961, 5.367, 19.618], [1.667, 9.572, 21.862], [6.953, 3.094, 14.875], [9.322, 4.322, 23.869], [7.281, 2.229, 17.543], [0.894, 5.623, 18.043], [9.638, 2.575, 22.054], [3.7, 9.516, 14.636], [8.357, 7.905, 20.035], [8.173, 9.57, 23.445], [9.643, 9.575, 22.056], [4.39, 2.57, 22.056], [8.172, 9.784, 19.577], [3.478, 6.637, 15.713], [6.917, 6.073, 21.86], [9.641, 6.072, 22.05], [5.548, 8.003, 20.297], [3.39, 8.52, 16.481], [8.325, 1.346, 19.898], [3.574, 2.446, 19.848], [8.172, 2.572, 23.446], [4.392, 9.569, 22.054], [6.918, 9.566, 21.863], [6.881, 4.324, 23.816], [1.631, 7.821, 23.813], [8.548, 2.784, 16.024], [1.668, 6.069, 21.857], [0.082, 9.986, 16.478], [6.123, 0.251, 15.245], [4.392, 6.07, 22.053], [0.256, 0.826, 22.346], [5.436, 0.998, 20.281], [10.168, 2.971, 14.728], [0.251, 4.502, 20.282], [4.661, 9.667, 19.434], [6.691, 2.667, 19.58], [9.323, 7.82, 23.866], [9.092, 0.823, 15.455], [0.258, 7.821, 22.341], [5.51, 7.819, 22.346], [2.922, 6.069, 23.442], [2.922, 2.572, 23.445], [4.072, 7.819, 23.87], [8.015, 6.036, 19.523], [2.923, 9.568, 23.444], [6.915, 2.57, 21.863], [6.878, 0.821, 23.816], [5.662, 0.971, 17.029], [5.2, 3.868, 20.292], [4.435, 8.379, 12.951], [4.988, 6.088, 15.038], [4.645, 7.706, 17.771], [2.323, 2.167, 15.493], [2.99, 0.464, 19.763], [9.991, 4.534, 14.022], [0.626, 7.591, 20.116], [0.879, 5.192, 13.164], [9.364, 7.258, 12.78], [3.093, 8.369, 19.698], [2.064, 3.754, 16.189], [10.431, 8.778, 14.909], [1.311, 0.966, 16.209], [1.143, 3.946, 17.652], [4.957, 2.023, 13.357], [6.43, 5.811, 16.019], [6.512, 3.64, 12.254], [3.99, 1.604, 15.695], [6.252, 5.7, 18.913], [1.316, 5.938, 19.818], [9.219, 0.66, 13.64], [4.69, 0.544, 14.281], [1.782, 2.868, 18.908]]}, "structure_after_r2SCAN": {"cell_angstrom": [10.5, 10.5, 29.0], "elements": "O O O Si O Si Si Si O O O O O O Si O Si Si O O O O O O Si O Si O O Si Si Si O Si O O O Si Si O O O O O O O O Si O O O Si O Si O O O O O O Si O Si O Si O Si O Si O Si O O O O O O O Hf O O O O O O Hf Hf Hf O Hf O Hf O O Hf O O O O O O O O O O Hf O O Hf O O O O Hf O Hf Hf O O O O Hf O Hf O O Hf O O O Hf Hf O O Hf Hf Hf Hf O Hf Hf O O Hf O Ge Ge O Ge O Ge O O O O O O O Ge O O O O O Ge Ge Ge O", "tags": "101000111111111001111000110001010101111100111011101011100000001001110000112112112122122211111222121211211222112211112222212112211111212222212221111111111111111111111111", "positions_angstrom": [[5.402, 7.723, 11.663], [4.009, 0.845, 5.725], [2.466, 1.077, 11.355], [4.506, 9.771, 5.84], [3.148, 3.468, 6.192], [2.521, 4.906, 6.788], [3.403, 5.163, 9.749], [8.296, 3.056, 8.925], [8.151, 7.554, 15.05], [10.129, 5.681, 10.778], [8.112, 1.765, 12.7], [0.208, 0.649, 12.729], [2.06, 4.793, 10.566], [8.393, 9.571, 13.235], [5.731, 3.408, 13.562], [4.399, 2.02, 8.085], [7.486, 9.611, 6.031], [5.154, 2.665, 9.357], [4.613, 10.239, 12.425], [4.963, 1.425, 10.414], [8.764, 4.428, 12.673], [7.993, 0.663, 5.89], [10.472, 0.589, 6.274], [8.596, 8.468, 5.617], [9.069, 8.265, 13.921], [7.608, 6.847, 10.645], [9.773, 7.464, 6.173], [3.448, 8.718, 5.128], [9.188, 4.302, 8.302], [3.905, 0.379, 11.026], [3.411, 1.947, 6.787], [9.166, 6.97, 11.111], [0.634, 7.739, 5.283], [1.324, 1.762, 12.305], [2.069, 1.305, 7.446], [3.588, 9.524, 10.159], [2.781, 8.097, 12.18], [7.99, 3.202, 11.971], [0.746, 4.691, 11.476], [8.576, 3.04, 10.495], [2.666, 6.396, 6.08], [0.243, 10.16, 8.67], [9.631, 8.302, 10.302], [4.505, 4.003, 10.029], [2.14, 2.212, 13.624], [9.349, 5.873, 6.1], [6.337, 9.381, 9.92], [2.881, 8.071, 10.535], [1.538, 8.01, 9.656], [8.902, 1.745, 8.168], [6.663, 3.031, 8.845], [9.834, 4.478, 6.814], [3.648, 6.693, 10.169], [7.927, 6.256, 15.979], [0.589, 3.046, 11.611], [1.863, 9.152, 6.969], [10.144, 7.732, 7.75], [6.03, 9.548, 5.258], [9.42, 3.087, 6.008], [0.948, 4.583, 6.962], [9.185, 1.55, 6.568], [3.348, 5.159, 8.146], [6.281, 7.761, 10.341], [7.209, 9.273, 7.594], [2.166, 7.961, 5.854], [4.782, 4.677, 13.94], [0.132, 8.569, 9.07], [8.446, 6.384, 17.485], [1.078, 0.036, 7.33], [4.611, 9.432, 7.437], [5.838, 8.989, 8.392], [5.655, 7.423, 8.78], [0.211, 0.795, 20.048], [1.523, 9.002, 17.268], [1.501, 4.348, 23.622], [8.919, 5.033, 15.36], [9.594, 9.83, 18.113], [3.94, 0.839, 23.672], [1.354, 9.526, 19.412], [9.886, 3.111, 17.484], [1.536, 2.601, 21.665], [6.474, 10.053, 18.269], [1.5, 0.848, 23.618], [6.752, 7.842, 23.623], [8.152, 3.936, 19.583], [5.377, 4.342, 22.149], [0.129, 4.345, 22.146], [8.046, 6.091, 23.246], [4.664, 2.378, 18.085], [9.83, 2.587, 19.524], [4.102, 10.103, 17.319], [4.481, 6.501, 19.18], [5.368, 7.629, 14.132], [3.942, 4.341, 23.673], [5.377, 0.84, 22.15], [9.19, 0.844, 23.674], [2.834, 5.373, 19.431], [1.538, 9.593, 21.664], [6.853, 3.145, 14.731], [9.193, 4.343, 23.672], [7.183, 2.19, 17.369], [0.802, 5.647, 17.828], [9.509, 2.596, 21.856], [3.617, 9.523, 14.497], [8.247, 7.922, 19.911], [8.044, 9.591, 23.248], [9.514, 9.596, 21.859], [4.26, 2.591, 21.859], [8.062, 9.791, 19.426], [3.381, 6.632, 15.516], [6.787, 6.094, 21.663], [9.512, 6.093, 21.853], [5.421, 8.002, 20.117], [3.27, 8.489, 16.327], [8.196, 1.356, 19.721], [3.453, 2.451, 19.641], [8.042, 2.593, 23.249], [4.262, 9.59, 21.856], [6.788, 9.587, 21.665], [6.752, 4.345, 23.619], [1.502, 7.842, 23.616], [8.442, 2.768, 15.86], [1.538, 6.09, 21.66], [-0.033, 9.986, 16.333], [6.028, 0.287, 15.07], [4.262, 6.091, 21.856], [0.126, 0.846, 22.149], [5.304, 1.02, 20.093], [10.102, 2.954, 14.614], [0.111, 4.543, 20.075], [4.537, 9.661, 19.279], [6.57, 2.679, 19.382], [9.194, 7.841, 23.669], [8.998, 0.805, 15.294], [0.129, 7.842, 22.144], [5.38, 7.84, 22.149], [2.793, 6.09, 23.245], [2.792, 2.592, 23.248], [3.942, 7.84, 23.673], [7.96, 6.048, 19.382], [2.794, 9.589, 23.247], [6.786, 2.591, 21.666], [6.749, 0.842, 23.619], [5.556, 0.937, 16.87], [5.061, 3.9, 20.086], [4.357, 8.437, 12.937], [4.938, 6.117, 14.917], [4.503, 7.64, 17.614], [2.19, 2.152, 15.348], [2.865, 0.476, 19.553], [9.942, 4.53, 13.934], [0.493, 7.599, 19.915], [0.832, 5.168, 13.076], [9.33, 7.212, 12.722], [2.966, 8.383, 19.528], [1.959, 3.754, 16.012], [10.362, 8.795, 14.76], [1.186, 0.984, 16.124], [1.019, 3.96, 17.463], [4.842, 2.103, 13.24], [6.373, 5.801, 15.901], [6.453, 3.665, 12.112], [3.857, 1.584, 15.56], [6.206, 5.718, 18.766], [1.192, 5.958, 19.605], [9.127, 0.63, 13.483], [4.584, 0.609, 14.132], [1.661, 2.882, 18.715]]}, "run_times": ["melt and quench of 2 cells with the learned potential PET-MAD, 64 runs (168 atoms): 2,081 to 5,471 s each on 4 vCPUs (AMD EPYC, Intel Xeon).", "r²SCAN relaxation, 127 runs (168 atoms): 105 to 749 s each on 16 vCPUs (AMD EPYC, Intel Xeon).", "HSE06 single point, 4 runs (168 atoms): 431 to 1,491 s each on 16 vCPUs (AMD EPYC, Intel Xeon)."]}